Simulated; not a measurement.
{"capacitor": "A film of wurtzite GaN (0001), 8 cation planes thick, at the polar bulk's lattice, between RuO₂-ended SrRuO₃(001) electrodes", "model": "It's a periodic stack at 0 K, which starts as one domain with abrupt, coherent interfaces, though the search may move their outermost anions. One slab of the electrode joins the film's top to the next image's bottom, which shorts the capacitor. The cell's area is 78.9 Å², each plane has 9 of the film's cations, and the electrodes are strained onto it. Unless a change is named, the film starts stoichiometric, in whole bilayers. Polarisation is counted from the flat, layered form's, so it points to the metal-polar face.", "method": "Plane-wave PAW DFT in VASP 6.6.1 at 520 eV, with 3 irreducible k-points, Gaussian smearing of 0.15 eV and no spin. For each face the learned potential PET-MAD proposed structures, from a basin-hopping search of the registry and the outermost atoms' places, at one orientation of the electrode. Where it found several low ones, they were ranked by three DFT steps each, in a film of 6 cation planes whose middle was held as in the bulk. The whole stack's atoms and its third cell vector were then relaxed in r²SCAN+rVV10, with PET-MAD proposing the steps. Every other method is a single point on that structure. A barrier is the distance from the Fermi level to the film's band edge, extrapolated to its outermost cations along the straight line of the electrostatic potential at its middle's atoms, whose slope is the field. In a polar (001) fluorite that line is fitted with a tail from each face, which falls to 31% a plane, so its field is the one that the middle would have without the faces' distortions. r²SCAN+rVV10's edges are those of a crystal that repeats the film's middle, on a Γ-centred mesh and without spin–orbit coupling. Each other method's edges are those, moved by its difference from r²SCAN+rVV10 in the bulk. r²SCAN+rVV10, PBEsol, LDA and RPBE, whose gaps are too small, are each self-consistent in the whole stack. The values with HSE06's edges keep r²SCAN+rVV10's potential and Fermi level in the stack. The polarisation is the Berry phase of the crystal that repeats the middle, and the displacement field adds the electrons' response to the film's field, by PBEsol's optical permittivity. A layer's offset is null where it lacks a fifth or more of the bulk's anions. A contact is a pair within 1.2 times the sum of its covalent radii, and isn't a bond where anions lie between two metals.", "known_errors": "These ideal interfaces miss our marks against measured ones, which are rough, oxidised and full of defects. Our 52 barriers with HSE06's edges are a mean of 0.6 eV (28%) off, counting three that we couldn't calculate as wholly wrong, and their changes between electrodes 0.47 eV (94%), with 71% of signs right. In GaN the Fermi level always came out too near the valence band, by up to 1.2 eV. In our own tests, HSE06 in the whole stack differed from its edges alone by a mean of 0.15 eV, and by up to 0.7 (25%). An electrode twice as thick moved two stacks' barriers by up to 0.07 eV (3%), and Quantum ESPRESSO matched VASP's PBEsol barriers to a mean of 0.01 eV (under 1%). The barriers' changes on switching also miss our mark. Eight are a mean of 0.7 eV (130%) from measured ones, which is worse than guessing no change. SrRuO₃'s screening length on BaTiO₃ is 2.1 and 3.4 times two measured ones. An electrode twice as thick moved two stacks' changes by 0.05 eV (14 and 10%). Faces of nearly the same energy can have very different barriers, and the search can miss a lower one. Between HfO₂, Hf₀.₅Zr₀.₅O₂ and ZrO₂ on one electrode, beyond the usual shift between those films, 30% of the barriers differed by over 0.25 eV (14% of their mean), and the worst by 2.5 eV, which can reverse the change on switching. So such a difference may come from the face that was found, and not from the film or electrode.", "numerical_checks": "The relaxation took 10 DFT points, and left a largest force of 0.023 eV/Å. A single point with spin ended with moments of up to 1.55 µB, on Ru, and an energy 3.101 eV a cell lower. A finer k-mesh moves PBEsol's barriers by up to 0.006 eV (0.3% of its gap), and the voltage across the film from -1.085 to -1.077 V (by 1%). Spin moves r²SCAN+rVV10's barriers by up to 0.073 eV (3.2% of its gap), and the voltage across the film from -1.227 to -1.248 V (by 2%).", "doubts": ["Some of these results are doubtful; see the notes after them."], "the_film's_bulk": {"lattice": "stress-free", "atoms_in_its_cell": 4, "that_cell's_r²SCAN+rVV10_edges_A": [3.181, 3.181, 5.181], "angles_deg": [90.0, 90.0, 120.0], "gaps_eV": {"r²SCAN+rVV10": 2.32, "PBEsol": 1.91, "LDA": 1.96, "RPBE": 2.01, "TASK": 3.0, "HSE06": 3.25}, "the_polar_phase's_r²SCAN+rVV10_polarisation_across_the_film_uC_per_cm2": 133.9, "its_PBEsol_optical_permittivity": 5.9}, "the_electrodes": {"crystal": "cubic perovskite SrRuO₃", "face": "RuO₂-ended SrRuO₃(001)", "r²SCAN+rVV10_bulk_a_b_c_A": [3.919, 3.919, 3.919], "principal_strains_to_fit_the_film_percent": [3.3, -0.6], "atomic_planes": 7, "atoms_in_its_first_plane": {"O": 10, "Ru": 5}}, "on_switching": {"about": "The downward state is the upward one inverted. Each polarity has its own lowest interfaces, so these include any change in their bonding or registry, which a real electrode may not follow. The effective screening length is ε₀ times the barrier's change over the displacement field's, and is negative where that bonding outweighs the imperfect screening.", "either_electrode": {"electron_barrier_with_the_polarisation_pointing_away_less_towards_it_eV": {"r²SCAN+rVV10": 1.23, "PBEsol": 1.09, "LDA": 1.09, "RPBE": 1.11, "the_methods_agree_in_sign": "yes", "PBEsol_on_a_finer_k-mesh": 1.08, "r²SCAN+rVV10_with_spin": 1.25}, "r²SCAN+rVV10_effective_screening_length_A": 0.043}}, "polarised_upwards": {"outcome": "It stays polar, with 97% of the bulk's polarisation across its middle.", "between_the_outermost_cation_planes_A": 18.1, "barriers_at_the_bottom_and_top_eV": {"HSE06's edges on r²SCAN+rVV10's line-up": {"for_electrons": [2.01, 0.78], "for_holes": [1.26, 2.49]}, "r²SCAN+rVV10": {"for_electrons": [1.63, 0.41], "for_holes": [0.7, 1.93]}, "PBEsol": {"for_electrons": [1.26, 0.18], "for_holes": [0.67, 1.75]}, "LDA": {"for_electrons": [1.32, 0.22], "for_holes": [0.67, 1.76]}, "RPBE": {"for_electrons": [1.35, 0.24], "for_holes": [0.68, 1.79]}, "PBEsol_on_a_finer_k-mesh": {"for_electrons": [1.26, 0.18], "for_holes": [0.67, 1.75]}, "r²SCAN+rVV10_with_spin": {"for_electrons": [1.58, 0.33], "for_holes": [0.75, 2.0]}}, "upward_field_in_the_film_MV_per_cm": {"r²SCAN+rVV10": -6.8, "PBEsol": -6.0, "LDA": -6.0, "RPBE": -6.1}, "r²SCAN+rVV10_in_the_middle": {"upward_polarisation_of_its_structure_at_no_field_uC_per_cm2": 130.6, "upward_displacement_field_uC_per_cm2": 127.0, "strain_across_the_film_percent": -0.2}, "r²SCAN+rVV10_cation_planes_from_the_bottom": {"height_A": [0.0, 2.59, 5.17, 7.76, 10.34, 12.92, 15.51, 18.1], "cations'_offset_above_their_layer's_anions_A": [0.74, 0.61, 0.62, 0.62, 0.62, 0.62, 0.62, 0.62], "that_offset_in_the_bulk_A": [0.64, 0.64, 0.64, 0.64, 0.64, 0.64, 0.64, 0.64], "states_at_the_Fermi_level_per_eV_and_cation": [0.047, 0.0066, 0.0012, 0.00025, 0.00017, 0.00075, 0.0053, 0.022], "cations'_mean_Bader_charge_e": [1.64, 1.62, 1.62, 1.62, 1.62, 1.62, 1.62, 1.62]}, "r²SCAN+rVV10_interfaces": {"bottom": {"outermost_cations_to_the_electrode's_first_plane_A": 2.76, "outermost_non-metals'_heights_beyond_those_cations_A": {"N": [0.38, 0.47, 0.62, 0.63, 0.67, 0.68, 0.7, 0.72, 1.76]}, "bonds_between_non-metals": [{"pair": "N–N", "per_nm2": 1.3, "shortest_and_mean_A": [1.29, 1.29]}], "this_face_has_reacted": "The electrode took 1 of the film's N in each cell, against 9 of its cations in a plane.", "anions_that_changed_places": "In each cell, 1 of the electrode's O changed places with the film's N. The distance to the electrode, its buckling and its charge count each where it now lies, and the other values where it came from.", "Bader_charge_of_the_electrode's_nearer_half_e_per_nm2": 1.07, "outermost_non-metals'_mean_Bader_charges_e": {"N": -1.27}, "search": "PET-MAD relaxed 192 structures, and DFT tried 4. In J/m² over the chosen one they had 0.00, 0.10, 0.08, 0.26 in r²SCAN+rVV10, roughly, and 0.00, 0.15, 0.22, 0.24 on PET-MAD."}, "top": {"outermost_cations_to_the_electrode's_first_plane_A": 2.07, "that_plane's_buckling_A": 0.96, "outermost_non-metals'_heights_beyond_those_cations_A": {"N": [-0.71, -0.7, -0.69, -0.69, -0.68, -0.55, -0.53, -0.52, -0.5]}, "contacts_from_the_film_to_the_electrode": [{"pair": "Ga–O", "per_nm2": 10.1, "shortest_and_mean_A": [1.87, 1.9]}, {"pair": "Ga–Ru", "per_nm2": 13.9, "shortest_and_mean_A": [2.42, 2.79]}], "Bader_charge_of_the_electrode's_nearer_half_e_per_nm2": -4.57, "outermost_non-metals'_mean_Bader_charges_e": {"N": -1.6}, "search": "PET-MAD relaxed 192 structures, and DFT tried 4. In J/m² over the chosen one they had 0.00, 0.12, 0.06, 0.09 in r²SCAN+rVV10, roughly, and 0.00, 0.00, 0.03, 0.06 on PET-MAD."}}, "r²SCAN+rVV10_structure": {"formula": "N72Ga72O55Ru20Sr15", "cell_A": [[0.0, 5.51, 0.0], [-14.316, 2.755, 0.0], [0.863, 1.308, 34.528]], "only_these_atoms_are_printed": "those from 0.7 Å inside the outermost cations' planes to 3.7 Å outside"}}, "notes_on_the_results": {"doubts": ["In this stack, the bottom electrode's plane 1, counted from the film, rearranged, with atoms 1.2 Å (rms) from its crystal's sites.", "In this stack, the top electrode's plane 1, counted from the film, rearranged, with atoms 0.4 Å (rms) from its crystal's sites.", "In this stack, the bottom face reacted in the search and isn't abrupt, as the electrode took 1 of the film's N in each cell, against 9 of its cations in a plane.", "In this stack, in PBEsol, LDA and RPBE a band edge at a face is within 0.3 eV of the Fermi level or past it, which may pin those methods there."]}, "run_times": ["r²SCAN+rVV10 relaxation of the film's bulk crystal in VASP (4 atoms): 376 s on 32 vCPUs (AMD EPYC).", "r²SCAN+rVV10, PBEsol, LDA, RPBE, TASK band edges of the film's bulk crystal in VASP (4 atoms): 32 s on 32 vCPUs (AMD EPYC).", "HSE06 band edges of the film's bulk crystal in VASP (4 atoms): 191 s on 32 vCPUs (AMD EPYC).", "r²SCAN+rVV10 Berry phases and PBEsol optical permittivity of the film's bulk crystal in VASP (4 atoms): 230 s on 32 vCPUs (AMD EPYC).", "r²SCAN+rVV10 relaxation of an electrode's bulk crystal in VASP (5 atoms): 482 s on 16 vCPUs (AMD EPYC).", "search for an interface's structure with the learned potential PET-MAD, 2 runs (162 atoms): 924 to 961 s each on 32 vCPUs (AMD EPYC, Intel Xeon).", "first relaxation of a capacitor with the learned potential PET-MAD, 8 runs (198 to 234 atoms): 26 to 42 s each on 8 vCPUs (AMD EPYC, Intel Xeon).", "r²SCAN+rVV10 relaxation of a capacitor in VASP, with steps from PET-MAD, 9 runs (198 to 234 atoms): 4,778 to 19,550 s each on 32 vCPUs (AMD EPYC, Intel Xeon).", "r²SCAN+rVV10 single point of a capacitor in VASP, with Bader charges by critic2 (234 atoms): 5,791 s on 32 vCPUs (Intel Xeon).", "PBEsol, LDA, RPBE single points of a capacitor in VASP (234 atoms): 5,218 s on 32 vCPUs (AMD EPYC).", "PBEsol single point of a capacitor in VASP (234 atoms): 4,663 s on 32 vCPUs (AMD EPYC).", "r²SCAN+rVV10 single point of a capacitor with spin in VASP (234 atoms): 11,527 s on 32 vCPUs (AMD EPYC).", "single points of a capacitor in VASP, with no result: 5,798 s on 32 vCPUs (Intel Xeon).", "r²SCAN+rVV10 band edges and Berry phase of a crystal that repeats the film's middle in VASP (4 atoms): 37 s on 32 vCPUs (Intel Xeon)."]}